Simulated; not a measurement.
{"defect": "interstitial O", "place": "1.5 Å into the amorphous SiO₂ from interface 2, the first interface of SiO₂ with Hf₀.₅Zr₀.₅O₂", "stack": "Hf₀.₅Zr₀.₅O₂/SiO₂ on Si(001)", "series": ["interstitial O in a stack of Hf₀.₅Zr₀.₅O₂/SiO₂ on Si(001), by its depth at interface 2, the first interface of SiO₂ with Hf₀.₅Zr₀.₅O₂"], "model": "The clean cell has 289 atoms and is 10.9 × 10.9 Å in the plane. It repeats 16 Å of Si, 6 Å of amorphous SiO₂, 10 Å of amorphous Hf₀.₅Zr₀.₅O₂ and 6 Å of amorphous SiO₂, with no vacuum. The cell is a periodic stack of 16 Å of Si(001), at its own r²SCAN lattice in the plane, and 10 Å of amorphous Hf₀.₅Zr₀.₅O₂, of about 7.5 g/cm³, with 6 Å of amorphous SiO₂ between them on each side. The channel's two faces have 24 Si–O and 4 Si–H bonds, and 2 Si–Si between their own atoms. The film has just enough oxygen to close every shell. The learned potentials NEP89 and PET-MAD melted the film and cooled it over about 160 ps, with restraints that kept the faces' chosen bonds, the layers and a small dipole, and kept it from crystallising. It was chosen from several such quenches for a clean gap and a weak field in the channel, in r²SCAN, as HfO₂/SiO₂ on Si(001), whose elements were then changed. r²SCAN made and undid 12 defects in it, to let it settle, and relaxed its atoms and its period. A real interface has many local structures, and this is only one model.", "method": "Plane-wave PAW DFT in our DFT code, with waves that fade out about a cutoff of 510 eV and end at 561, the one k-point (¼, ¼, ¼) and 0.01 eV of Gaussian smearing. The meta-GGA r²SCAN and the screened hybrid HSE06 each relaxed all the atoms, at a fixed lattice. The learned potential PET-MAD, which knows no charge, relaxed 116 starts near this site and proposed 28 forms. Rough neutral single points, and then the relaxed states' orbitals, suggested which charges could be stable with the Fermi level between about -1.6 and 2.7 eV on HSE06's scale below. No charge past ±4 was tried, nor past ±2 in a cell that differs from the clean one only by an O atom or an added H. r²SCAN relaxed the likeliest forms, and some that were built by rule, with the charge 0, −1 or −2. In each charge that it held, it also relaxed any new form among the lowest two that another learned potential found from those forms and 32 or more distortions. That search had two rounds, whose starts and forms are counted together, repeats included. The second had more and other distortions, and handed up to twice as many forms to r²SCAN. HSE06 relaxed the lowest of them and further starts, with the charge 0, −1 or −2. Each charge's lowest state was then solved again, in every functional, with a free spin and a search for lower electronic states. A charge counts only if it stays at the defect. Its periodic images are removed by this study's own solution of Komsa and Pasquarello's model, with a Gaussian charge and a fitted dipole between layers of calculated permittivity, lined up at the far atoms. As a check, HSE06 relaxed each state again in a cell of twice the area, without that search. A layer's band edges are calculated apart, in the same functional on a k-mesh, and lined up by the potential at its inner atoms. They are the bulk material's, and lack a thin layer's confinement, though a monolayer's are those of the lone sheet. A crystal's have r²SCAN's shift from spin–orbit coupling, which nothing else has, and a glass's lie in the tails of its bands. No energy has vibrations or temperature.", "known_errors": "Against 10 measured levels of dangling bonds at Si and SiC under SiO₂, HSE06 was 0.58 eV off on average (28% of the gap). That failed our check, as it did no better between like cases than predicting no change. On Si its +1/0 levels were on average 0.31 eV too low (28%), and its 0/−1 levels 0.13 eV too high (12%). Against 46 measured levels of main-group defects in bulk crystals, placed in the middle of such stacks' channels, HSE06 gave a value for 43, and was 0.13 eV off on average (7% of the gap). That missed our marks, but beat predicting no change between like cases. Against 24 measured levels of transition metals placed likewise, HSE06 was 0.18 eV off on average (13% of the gap). That passed our check. Against 9 measured levels in insulators, which are less surely assigned, HSE06 gave a value for 7, and was 0.54 eV off on average (8% of the insulator's calculated gap), mostly too low. That missed our marks, but beat predicting no change between like cases. Against 36 measured valence offsets at insulators, HSE06 was 0.73 eV off on average (36% of their size), mostly too low. That missed our marks, but beat predicting no change between like cases. HSE06's isotropic hyperfine couplings were a median of 22% from 9 measured ones. That missed our marks, but beat predicting no change between like cases. This stack's HSE06 barrier for holes from Si into amorphous SiO₂, as a mean over its interfaces, is 0.60 eV (13%) under the median of 4 laboratories' measurements. This stack's HSE06 barrier for electrons from the valence edge of Si into amorphous SiO₂, as a mean over its interfaces, is 0.63 eV (15%) under the median of 2 laboratories' measurements. A 4×4 k-mesh moved r²SCAN's formation energies of seven defects by up to 0.03 eV (about 1%) in a stack on Si that is 12 Å wide, and a Si vacancy's by 0.18 eV (about 5%) in one of 11 Å. The search for forms had one round unless the method says two, and it can miss a lower one, above all in a glass. After one round, a harder search put some charge over 0.1 eV lower in r²SCAN in 18 of 70 random defects, by 0.55 eV on average (19% of those formation energies) and up to 1.3. After two, a third round did so in 8 of 50 others, by 0.47 eV on average (23% of those formation energies) and up to 1.0. A state with fewer than two unpaired electrons had our DFT code's light search for lower electronic states, and its standard one lowered none of 180 such states. In 139 defects, VASP's r²SCAN levels on the same structures differed by 0.02 eV on average (0.8% of the first layer's HSE06 gap).", "notes": ["In HSE06's charge −1 the added atom has displaced one of the stack's own, which leaves O190 as the interstitial. ", "A cell of twice the area moves HSE06's energy of charge −2 by -0.43 eV, so the values aren't converged to better than that.", "The defect may have further levels in its own layer's wider gap, since a charge whose orbital lies in the bands of Si can't be kept on it here.", "In charge −1 it lies 0.1 Å into the amorphous Hf₀.₅Zr₀.₅O₂ from interface 2, the first interface of SiO₂ with Hf₀.₅Zr₀.₅O₂.", "At a level outside the gap of Si, one of the two charges would in time give its carrier to those bands. It stays at the defect here, since this thin cell's gap is wider or its own atoms hold it."], "conventions": "Edges, levels and orbitals count from each functional's own valence edge of Si, where that layer comes nearest to the defect. A formation energy has the Fermi level there, and exchanges atoms with O₂ molecules. Atoms keep their numbers in the clean stack. The near atoms' places count from the defect's centre, with z across the layers. Each is at its periodic image nearest that, so a bond may cross the cell's edge. An IAO charge is an atom's charge in our DFT code's intrinsic atomic orbitals. A distortion includes any shift of whole layers against each other, which so small a cell can exaggerate.", "band_edges_eV": {"HSE06": {"Si": {"valence": 0.0, "conduction": 1.13}, "amorphous SiO₂": {"valence": -3.59, "conduction": 3.88}, "amorphous Hf₀.₅Zr₀.₅O₂": {"valence": -3.1, "conduction": 2.2}}, "HISS": {"Si": {"valence": 0.0, "conduction": 1.41}, "amorphous SiO₂": {"valence": -4.1, "conduction": 4.44}, "amorphous Hf₀.₅Zr₀.₅O₂": {"valence": -3.53, "conduction": 2.57}}, "TASK": {"Si": {"valence": 0.0, "conduction": 1.0}, "amorphous SiO₂": {"valence": -3.35, "conduction": 5.15}, "amorphous Hf₀.₅Zr₀.₅O₂": {"valence": -2.84, "conduction": 2.16}}, "r²SCAN": {"Si": {"valence": 0.0, "conduction": 0.76}, "amorphous SiO₂": {"valence": -3.0, "conduction": 3.36}, "amorphous Hf₀.₅Zr₀.₅O₂": {"valence": -2.63, "conduction": 1.59}}, "G₀W₀ from HSE06, in the bulk crystal, on HSE06's scale, with no like correction to the defect's levels": {"known_error": "G₀W₀'s edges aren't shown to be better than the hybrids'.", "Si": {"valence": -0.55, "conduction": 0.86}}}, "lowest held charges as the Fermi level rises through the gap of Si": {"HSE06": ["−2"], "HISS": ["−2"], "TASK": ["−2"], "r²SCAN": ["−2"]}, "charge_transition_levels": [{"charges": "0/−1", "eV": {"HSE06": -0.07, "HISS": 0.16, "TASK": -0.74, "r²SCAN": -0.58}, "against Si": {"under the valence edge": ["HSE06", "TASK", "r²SCAN"], "in the gap": ["HISS"]}, "in_HSE06": {"both_charges_can_be_the_lowest": false, "mass_weighted_distortion_angstrom_root_u": 6.1, "note": "The two charges differ in their bonds, so the distortion and any relaxation energy include that rebonding, which may have a barrier.", "from the edges of Si, eV": {"over_valence": -0.07, "under_conduction": 1.2}, "from the edges of amorphous SiO₂, eV": {"over_valence": 3.52, "under_conduction": 3.95}, "from the edges of amorphous Hf₀.₅Zr₀.₅O₂, eV": {"over_valence": 3.03, "under_conduction": 2.28}, "eV in a cell of twice the area": -0.04}}, {"charges": "0/−2", "eV": {"HSE06": -0.65, "HISS": -0.42, "TASK": -1.41, "r²SCAN": -1.03}, "against Si": {"under the valence edge": ["HSE06", "HISS", "TASK", "r²SCAN"]}, "in_HSE06": {"both_charges_can_be_the_lowest": true, "mass_weighted_distortion_angstrom_root_u": 17.0, "that without the shift of the whole Si against the rest": 15.3, "note": "The two charges differ in their bonds, so the distortion and any relaxation energy include that rebonding, which may have a barrier.", "from the edges of Si, eV": {"over_valence": -0.65, "under_conduction": 1.77}, "from the edges of amorphous SiO₂, eV": {"over_valence": 2.95, "under_conduction": 4.53}, "from the edges of amorphous Hf₀.₅Zr₀.₅O₂, eV": {"over_valence": 2.46, "under_conduction": 2.85}, "eV in a cell of twice the area": -0.87}}, {"charges": "−1/−2", "eV": {"HSE06": -1.22, "HISS": -1.0, "TASK": -2.08, "r²SCAN": -1.49}, "against Si": {"under the valence edge": ["HSE06", "HISS", "TASK", "r²SCAN"]}, "in_HSE06": {"both_charges_can_be_the_lowest": false, "mass_weighted_distortion_angstrom_root_u": 16.6, "that without the shift of the whole Si against the rest": 15.0, "note": "The two charges differ in their bonds, so the distortion and any relaxation energy include that rebonding, which may have a barrier.", "from the edges of Si, eV": {"over_valence": -1.22, "under_conduction": 2.35}, "from the edges of amorphous SiO₂, eV": {"over_valence": 2.37, "under_conduction": 5.1}, "from the edges of amorphous Hf₀.₅Zr₀.₅O₂, eV": {"over_valence": 1.88, "under_conduction": 3.43}, "eV in a cell of twice the area": -1.69}}], "U = E(q+1) + E(q−1) − 2E(q), in eV, by q": {"−1": {"HSE06": -1.15, "HISS": -1.15, "TASK": -1.34, "r²SCAN": -0.92}}, "to_add_to_HSE06's_formation_energies_eV": {"with O from amorphous SiO₂ that is in equilibrium with the element Si": 4.29}, "agreement_of_the_functionals": {"formation_energies_of_one_sign": "2 of 3"}, "run_times": ["r²SCAN relaxation in our DFT code, 24 runs (289 to 290 atoms): 153 to 1,236 s each on 16 vCPUs (AMD EPYC, Intel Xeon, Intel Xeon 6975P-C).", "search of the defect's forms with the learned potential PET-MAD, 2 runs (290 atoms): 794 to 922 s each on 16 vCPUs (AMD EPYC).", "r²SCAN single point with a search for lower states in our DFT code, 4 runs (289 to 290 atoms): 189 to 249 s each on 32 vCPUs (AMD EPYC, Intel Xeon).", "r²SCAN rough single points on the proposed forms in our DFT code, 8 runs (290 atoms): 143 to 289 s each on 16 vCPUs (AMD EPYC, Intel Xeon).", "relaxations with a learned potential, and not DFT, 6 runs (290 atoms): 6 to 18 s each on one shared H100.", "HSE06 relaxation in our DFT code, 5 runs (289 to 290 atoms): 418 to 1,459 s each on 32 vCPUs (AMD EPYC, AMD EPYC 9755).", "HSE06 single point with a search for lower states in our DFT code, 4 runs (289 to 290 atoms): 1,316 to 1,660 s each on 32 vCPUs (AMD EPYC, Intel Xeon).", "HISS single point with a search for lower states in our DFT code, 4 runs (289 to 290 atoms): 1,552 to 1,839 s each on 32 vCPUs (AMD EPYC).", "TASK single point with a search for lower states in our DFT code, 4 runs (289 to 290 atoms): 173 to 285 s each on 32 vCPUs (AMD EPYC).", "HSE06 relaxation in our DFT code (578 atoms): 70 s on one H200.", "HSE06 relaxation in our DFT code, 3 runs (579 atoms): 75 to 162 s each on one H100."]}